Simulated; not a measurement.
{"series": "P adatoms on faces of Ru", "what_changes": "the face", "about": "These values are gathered from the members' own records, and the series may have further members that aren't given here. A pair of members is compared in the methods that have both. The methods disagree on it if two put it in opposite orders, each by more than any stated margin, and it's otherwise too close to tell if one is within that margin. Signs are counted likewise. A percentage is null where the mean size is within the margin. Agreement between methods doesn't show that they're right.", "quantities": [{"quantity": "barrier for hopping, in the easiest direction, in eV", "methods_and_checks": ["Plane-wave PAW in the DFT code. Sites and paths were searched on a learned potential that was corrected to each member's first method, and were converged in every semilocal one, while any hybrid's values are single points. A barrier for hopping is the highest saddle on the lowest route that was found from the adatom's lowest site to a copy of it, less that site's energy. On flat faces, mostly of metals, r²SCAN+rVV10's barriers have a median error of 26% against 87 measurements, which misses our mark of 20%."], "members": [{"member": "Ru(0001)", "r²SCAN+rVV10": 0.492, "PBEsol": 0.464, "RPBE": 0.444}, {"member": "Ru(10-10)", "note": "Its own record lists a doubt.", "PBEsol": 0.68, "r²SCAN+rVV10": 0.694, "RPBE": 0.628}], "agreement": {"margin": 0.02, "all methods": {"on_each_member's_sign": {"agree": 2, "disagree": 0}, "on_each_pair's_order": {"agree": 1, "disagree": 0}}, "PBEsol against r²SCAN+rVV10": {"on_each_member's_sign": {"agree": 2, "disagree": 0}, "on_each_pair's_order": {"agree": 1, "disagree": 0}, "mean_difference": -0.021, "mean_absolute_difference_as_percent_of_the_mean_size": 3.5, "mean_absolute_difference_in_changes_between_members_as_percent_of_their_mean_size": 6.9}, "RPBE against r²SCAN+rVV10": {"on_each_member's_sign": {"agree": 2, "disagree": 0}, "on_each_pair's_order": {"agree": 1, "disagree": 0}, "mean_difference": -0.057, "mean_absolute_difference_as_percent_of_the_mean_size": 9.6, "mean_absolute_difference_in_changes_between_members_as_percent_of_their_mean_size": 8.9}}}, {"quantity": "adsorption energy, in eV", "methods_and_checks": ["Plane-wave PAW in the DFT code. Sites and paths were searched on a learned potential that was corrected to each member's first method, and were converged in every semilocal one, while any hybrid's values are single points. An adsorption energy is from the clean slab and the free atom, and is negative where the atom binds. Against 26 measured adsorption energies of metal atoms, nearly all on metals, r²SCAN+rVV10's median error is 26% (0.53 eV; always guessing the measured median gives 15%), and it binds too strongly in 21. That misses our mark of 10%."], "members": [{"member": "Ru(0001)", "r²SCAN+rVV10": -5.797, "PBEsol": -6.065, "RPBE": -5.151}, {"member": "Ru(10-10)", "note": "Its own record lists a doubt.", "PBEsol": -6.562, "r²SCAN+rVV10": -6.221, "RPBE": -5.537}], "agreement": {"margin": 0.02, "all methods": {"on_each_member's_sign": {"agree": 2, "disagree": 0}, "on_each_pair's_order": {"agree": 1, "disagree": 0}}, "PBEsol against r²SCAN+rVV10": {"on_each_member's_sign": {"agree": 2, "disagree": 0}, "on_each_pair's_order": {"agree": 1, "disagree": 0}, "mean_difference": -0.305, "mean_absolute_difference_as_percent_of_the_mean_size": 5.1, "mean_absolute_difference_in_changes_between_members_as_percent_of_their_mean_size": 17.2}, "RPBE against r²SCAN+rVV10": {"on_each_member's_sign": {"agree": 2, "disagree": 0}, "on_each_pair's_order": {"agree": 1, "disagree": 0}, "mean_difference": 0.665, "mean_absolute_difference_as_percent_of_the_mean_size": 11.1, "mean_absolute_difference_in_changes_between_members_as_percent_of_their_mean_size": 9.0}}}]}